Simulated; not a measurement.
{"formula": "SnGeO4", "space_group": "I4_1md", "property": "point defect", "of": {"defect": "Sb on Ge's site"}, "method": {"name": "r²SCAN supercell at one k-point, searched from several starting structures in PBEsol, relaxed in VASP, given its energies by single points in our DFT code, corrected for its size, and set against HSE06's band edges", "program": "VASP 6.6.1 for the supercells' structures, with our DFT code for their energies, our DFT code for the band edges and the permittivity, and pydefect 0.10.1 for the correction", "known_error": "Twenty donors' levels were 0.15 eV from measured ones on average, but the seven deeper than 0.1 eV were 0.4 off and the worst 1.4; formation energies were 0.5 eV off for Schottky and Frenkel pairs, nearly all in halides, and a like calculation of neutral oxygen vacancies was 0.8 eV off. All those tests but the oxygen vacancies' had VASP's energies for the supercells, and not our DFT code's. The cells weren't relaxed again in our DFT code, which would usually change the energies only slightly."}, "notes": ["Charges from +1 to −1 were calculated, in a supercell of 96 atoms whose images lie 11.0 Å apart. There, at one mean-value k-point, away from Γ, VASP relaxed ten defect structures with PBEsol, and then, with r²SCAN, the best at each charge that the defect held. A relaxation stops, often at its first step in the second functional, once it is predicted to gain under 4 meV more in the first or 8 meV in the second, and that gain is counted. One that runs out of steps may have up to 50 meV left. The size correction (after Kumagai and Oba) uses a static permittivity of 10.1 to 17.8 by axis.", "The remaining notes are on the crystal's structure and ground state.", "The gap of an oxide of Zn, Cd, In or tetravalent Sn in r²SCAN is often half the real one."], "caution": "Some of these results are doubtful; see the notes after them.", "values": {"host_band_gap_eV": 3.06, "stable_charges": [1, 0], "further_charges_may_be_stable": true, "transition_levels": [{"charges": "+1/0", "above_valence_band_eV": 3.04, "below_conduction_band_eV": 0.01, "kind": "shallow donor"}], "formation_energy_with_fermi_level_at_valence_band_top_eV": {"+1": -2.65, "0": 0.4}, "formation_energy_with_fermi_level_in_mid_gap_eV": -1.12, "growth_for_these_energies": {"favours_the_defect": "most", "chemical_potentials_from_elements_at_0_K_eV": {"Sb": -2.3, "Ge": -3.25}, "in_equilibrium_with": ["the phases into which the crystal would decompose, in its place", "solid GeO₂ from the Materials Project", "solid SbO₂ from the Materials Project"]}}, "structure": {"cell": {"a": 6.506, "c": 6.074}, "sites": [["Sn", "4a", 0, 0, 0], ["Ge", "4a", 0, 0, 0.497], ["O", "8b", 0, 0.1902, 0.2671], ["O", "8b", 0, 0.1944, 0.7327]], "relaxed_in": "r²SCAN", "starting_structure": "a calculated one from the Alexandria database"}, "ground_state": {"method": "r²SCAN", "program": "our DFT code", "energy_above_hull_meV_per_atom": 50, "magnetic_order": "none"}, "notes_on_the_results": {"notes": ["Aligned by the mean electrostatic potential, HSE06's valence-band top lies 0.91 eV below r²SCAN's, and its conduction-band bottom 0.25 eV above r²SCAN's, whose gap is 1.90 eV with the supercell's settings. These values leave out spin–orbit coupling, which hardly changes the ground state's gap. Unless it is said below, a deep level stays put while those edges move, so its depth changes by that edge's shift.", "The formation energies and levels are from single points in our DFT code with r²SCAN, at the same k-point, on the structures that VASP relaxed: the perfect cell's and the defect's at a charge of +1. The elements' energies are our DFT code's too, as the chemical potentials are. The structures, the spins, the orbitals that decide which states count and the band masses are VASP's. So are r²SCAN's own gap and band edges above.", "The level (+1/0) is shallow: no deeper state of its electron was found by a search that began in PBEsol, and a hydrogen-like model with a calculated band mass of 0.24 free-electron masses binds it by roughly 0.015 eV.", "At a charge of +1, it has 6 O at 1.95 to 2.02 Å, where Ge had 6 O at 1.87 to 1.99 Å.", "These energies put the crystal 50 meV per atom above its competing phases of other formulas, so it is taken as level with them, which narrows the chemical potentials' range or fixes them.", "At a charge of −1 the extra electrons spread widely from each of the search's usual starting structures that settled in PBEsol, whose conduction band lies too low. So four distorted starting structures were relaxed again at a k-point where that band lies 0.91 eV higher. None gave a settled structure with those electrons localised in the gap. A DX centre isn't ruled out.", "O₂ is taken as no richer than at 1000 K and 1 bar, and all else is at 0 K. With the Fermi level less than 2.65 eV above the valence-band top its energy is below zero, so it would form until it had pushed the Fermi level back.", "Only the nearest neighbours are listed, so longer bonds may be left out. HSE06 often makes so wide a gap too narrow, by a few tenths of an eV or, in the widest, by over 2 eV, so levels may lie further from one edge or both than is given, and one just inside the true gap may be missed. The edges' error also passes into the formation energies of charged states, and of those with a shallow or localised carrier."]}, "run_times": {"this_property": ["Our DFT code, r²SCAN single point (12 atoms, 4×4×4 k-mesh): 8 s on 4 vCPUs (AMD EPYC).", "Our DFT code, HSE06 single point (12 atoms, 4×4×4 k-mesh): 16 s on 16 vCPUs (AMD EPYC).", "Our DFT code, r²SCAN single point with band energies (12 atoms, 192 k-points, bands at 4 k-points): 11 s on 4 vCPUs (AMD EPYC).", "Our DFT code, r²SCAN DFPT Γ-point phonons, permittivity and Born charges with their ground state (12 atoms, 5×5×5 k-mesh, further k-points of its own for the field's response): 35 s on 16 vCPUs (AMD EPYC).", "pydefect, finite-size charge corrections, 12 runs: 2 to 4 s each on 4 vCPUs (Intel Xeon), summing to 26 s.", "Our DFT code, r²SCAN single point, 2 runs (96 atoms, 1 k-point): 37 s (charged cell) and 51 s on 4 vCPUs (Intel Xeon).", "Its runs, timed or not, include those on the perfect crystal, and any on an element, but not those behind its hull of competing phases."]}}